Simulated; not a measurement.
{"formula": "YInSe3", "space_group": "R3m", "property": "lattice thermal conductivity", "of": {"temperature_K": 600}, "method": {"name": "the phonons' Boltzmann equation with three-phonon, four-phonon and isotope scattering, and wave-like tunnelling between branches, on forces from r²SCAN+rVV10", "program": "The DFT code, phono3py 4.13 and FourPhonon 1.3, with our own scripts for the force constants", "known_error": "In our test of r²SCAN+rVV10 near 300 K on 14 crystals of layers or chains, and none of molecules, it was typically a factor of 1.4 from the measured value, and mostly too high."}, "notes": ["The crystal is taken as perfectly ordered, and any mixing of its elements on one kind of site, as in a solid solution, would usually lower the conductivity, and greatly if their masses differ widely.", "The conductivity is a mean over directions, for the perfect lattice as it is at 0 K, whether or not that survives to this temperature.", "The force constants were fitted to the forces in 166 randomly displaced supercells, with Born charges found by perturbation theory with r²SCAN.", "Across weak bonds the value is the least sure: in three layered crystals, other random supercells moved it by 11 to 24%, and the ratio of the best direction to the worst by up to 37%.", "The strongest bonds set the cubic forces' share, which says little of a loosely held atom.", "The carriers' medians are weighted by the heat that each mode carries, and that of the free path needn't be the product of the other two. These medians follow whichever modes still carry the heat, so more scattering can raise them.", "The carriers' speed along a direction is only its part that way, and the figures that name no direction are of the mean.", "Branches are counted from the lowest at each wavevector.", "The phonons' mesh has 2,601 wavevectors, and a listed mode's share of the heat is that of all its equivalent wavevectors together. The modes nearest Γ also stand for the longer waves that the mesh misses, so their shares, and those of the lowest frequencies, depend on the mesh. The four-phonon rates are sampled at random, so the lifetime and share of a mode that is scattered mostly that way can be far off.", "Tunnelling between branches is in the conductivity, and is left out of the shares of the heat and of the medians.", "An element's sites are numbered in the order in which the structure lists them.", "Wavevectors q are in the reciprocal axes of the conventional cell."], "caution": "The crystal's structure or ground state is in some doubt; see the notes after the results.", "structure": {"cell": {"a": 4.138, "c": 28.933}, "sites": [["Y", "3a", 0, 0, 0], ["In", "3a", 0, 0, 0.1876], ["Se", "3a", 0, 0, 0.2752], ["Se", "3a", 0, 0, 0.4822], ["Se", "3a", 0, 0, 0.7157]], "relaxed_in": "r²SCAN+rVV10", "starting_structure": "a calculated one from the Open Quantum Materials Database"}, "values": {"conductivity_W_per_m_K": 2.9, "conductivity_by_axis_W_per_m_K": {"a": 3.9, "b": 3.9, "c": 0.83}, "isotopically_pure_conductivity_W_per_m_K": 2.9, "conductivity_in_100_nm_grains_W_per_m_K": 2.2, "conductivity_by_axis_within_one_100_nm_grain_W_per_m_K": {"a": 3.0, "b": 3.0, "c": 0.56}, "frequency_below_which_heat_is_carried_in_100_nm_grains_cm-1": {"50%": 49, "90%": 81}, "percent_of_heat_by_the_lowest_three_branches_in_100_nm_grains": 63, "lattice_thermal_diffusivity_mm2_per_s": 2.0, "isochoric_heat_capacity_MJ_per_m3_K": 1.43, "heat_carriers": {"median_free_path_nm": 22, "median_speed_km_per_s": 1.7, "median_lifetime_ps": 11, "percent_of_heat_capacity_that_carries_half_the_heat": 2.9}, "heat_carriers_along_the_best_direction": {"median_speed_km_per_s": 1.4, "median_lifetime_ps": 10, "percent_of_heat_capacity_that_carries_half_the_heat": 2.1}, "heat_carriers_along_the_worst_direction": {"median_speed_km_per_s": 1.2, "median_lifetime_ps": 22, "percent_of_heat_capacity_that_carries_half_the_heat": 0.27}, "frequency_below_which_heat_is_carried_cm-1": {"50%": 44, "90%": 74}, "percent_of_heat_by_frequency_cm-1": {"0 to 10": 2, "10 to 20": 10, "20 to 30": 16, "30 to 40": 13, "40 to 50": 17, "50 to 60": 16, "60 to 70": 12, "70 to 80": 5, "80 to 90": 3, "90 to 100": 1, "over 100": 5}, "percent_of_heat_by_branch": {"1": 22, "2": 28, "3": 16, "4": 18, "5": 11, "6": 1, "7 to 15": 4}, "modes_that_carry_the_most_heat": [{"branch": 3, "at": "q = (1/17, 0, 0)", "equivalent_wavevectors": 6, "frequency_cm-1": 22, "speed_km_per_s": 3.9, "lifetime_ps": 32, "percent_of_heat": 2.6}, {"branch": 3, "at": "q = (0, 1/17, 1/3)", "equivalent_wavevectors": 6, "frequency_cm-1": 22, "speed_km_per_s": 3.5, "lifetime_ps": 38, "percent_of_heat": 2.0}, {"branch": 2, "at": "q = (1/17, 0, 0)", "equivalent_wavevectors": 6, "frequency_cm-1": 12, "speed_km_per_s": 2.2, "lifetime_ps": 71, "percent_of_heat": 1.9}, {"branch": 2, "at": "q = (1/17, 0, 1/3)", "equivalent_wavevectors": 6, "frequency_cm-1": 12, "speed_km_per_s": 2.0, "lifetime_ps": 100, "percent_of_heat": 1.7}, {"branch": 3, "at": "q = (1/17, 0, 1/3)", "equivalent_wavevectors": 6, "frequency_cm-1": 24, "speed_km_per_s": 3.7, "lifetime_ps": 18, "percent_of_heat": 1.1}, {"branch": 1, "at": "q = (1/17, 0, 0)", "equivalent_wavevectors": 6, "frequency_cm-1": 8, "speed_km_per_s": 1.6, "lifetime_ps": 70, "percent_of_heat": 1.0}, {"branch": 1, "at": "q = (1/17, 0, 1/3)", "equivalent_wavevectors": 6, "frequency_cm-1": 11, "speed_km_per_s": 1.9, "lifetime_ps": 56, "percent_of_heat": 0.9}, {"branch": 4, "at": "q = (1/17, 1/17, 2/3)", "equivalent_wavevectors": 12, "frequency_cm-1": 40, "speed_km_per_s": 3.0, "lifetime_ps": 16, "percent_of_heat": 0.9}], "heat_capacity_weighted_anharmonic_linewidth_percent_of_frequency": 2.8, "cubic_forces_at_classical_thermal_displacements_percent_of_harmonic": 28, "four_phonon_percent_of_heat_carrying_phonons_scattering": 19, "tunnelling_percent_of_conductivity": 3}, "ground_state": {"method": "r²SCAN+rVV10", "program": "dft", "energy_above_hull_meV_per_atom": 26, "magnetic_order": "none"}, "notes_on_the_results": {"notes": ["The conductivity would be 27% higher without four-phonon scattering, and 9% lower in the relaxation-time approximation.", "Our own correction for the longest sound waves, which phono3py's mesh samples poorly, gives 6% of the conductivity.", "The grains' walls are taken to scatter every phonon. The conductivity in grains includes 0.09 W/(m K) of tunnelling, which was calculated again with the walls' scattering added to the modes' widths. The values by axis within one grain include tunnelling.", "Tunnelling isn't calculated again for the mean values without four-phonon scattering and with one isotope of each element, but is held at 0.09 W/(m K).", "By the fitted force constants, the lowest optical mode at Γ is 30 cm⁻¹, moving the atoms mostly perpendicular to c, with 47% of its kinetic energy on Se (20% on Se2 and 15% on Se1), 37% on In and 17% on Y; and the lowest mode of the waves that double the cell, at q = (0, 0, 3/2), is 22 cm⁻¹, moving the atoms mostly perpendicular to c, with 47% of its kinetic energy on In and 44% on Se (28% on Se2). Under 40 cm⁻¹ the fit can be off by tens of cm⁻¹, and can hide a weak instability. A mode can be low because its atoms are heavy, so these shares needn't show which atom is held most loosely.", "A separate calculation of its harmonic spectrum, by frozen waves, found no imaginary mode at its own wavevectors.", "The remaining notes are on the crystal's structure and ground state.", "At its size, the gap in r²SCAN+rVV10 is typically 20 to 40% too narrow, by our tests, and can be under half the real one."]}, "run_times": {"this_property": ["Drawing of randomly displaced supercells: 1 s on 4 vCPUs (AMD EPYC).", "r²SCAN+rVV10 single point, 88 runs: from 6 s (30 atoms, 8 k-points) to 24 s (30 atoms, 36 k-points) on 16 vCPUs, summing to 15 min.", "r²SCAN+rVV10 single point, 82 runs: from 14 s (20 atoms, 2×2×2 k-mesh) to 28 s (20 atoms, 16 k-points) on 4 vCPUs (AMD EPYC), summing to 30 min.", "r²SCAN DFPT permittivity and Born charges with their ground state (5 atoms, 200 k-points, 1,350-point k-mesh for the density and further k-points of its own for the field's response): 3.5 min on 4 vCPUs (Intel Xeon Platinum 8259CL).", "phono3py and FourPhonon, phonon Boltzmann transport with three-phonon scattering and randomly sampled four-phonon processes, after a fit of force constants to given forces (5 atoms, 2,601 three-phonon q-points): 5.4 min on 16 vCPUs (AMD EPYC).", "Together these used 7.7 vCPU-hours."]}}